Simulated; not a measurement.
{"formula": "La3LuSe6", "space_group": "Pnnm", "property": "relaxed structure and ground state", "method": {"name": "vdW-DF3-opt2", "program": "VASP 6.6.1", "in_general": "The crystal is relaxed with density functional theory in VASP, a plane-wave PAW code, using vdW-DF3-opt2, a nonlocal van der Waals functional, with spin. DFT starts from a learned potential's guess (PET-MAD or PET-OMat) where that lies near the starting structure, and from the starting structure too where the guess goes far. A few collinear magnetic orders are tried wherever a moment survives, and the relaxation keeps the starting symmetry unless such an order lowers it. All this is at 0 K, for perfectly ordered crystals, without zero-point energy, spin–orbit coupling or a Hubbard U. VASP gives the energies, forces and stresses, and our own optimiser moves the atoms and the cell, with the stress corrected for the finite cutoff."}, "structure": {"cell": {"a": 14.631, "b": 17.611, "c": 4.157}, "sites": [["La", "4g", 0.2486, 0.0997, 0], ["La", "4g", 0.3206, 0.8486, 0], ["La", "4g", 0.4498, 0.2823, 0], ["Lu", "2a", 0, 0, 0], ["Lu", "2c", 0, 0.5, 0], ["Se", "4g", 0.1031, 0.2447, 0], ["Se", "4g", 0.1267, 0.8907, 0], ["Se", "4g", 0.1864, 0.7101, 0], ["Se", "4g", 0.1878, 0.4766, 0], ["Se", "4g", 0.4089, 0.5781, 0], ["Se", "4g", 0.4752, 0.1053, 0]], "relaxed_in": "vdW-DF3-opt2", "starting_structure": "a measured one from the Crystallography Open Database", "before_relaxation": {"space_group": "Pnnm", "cell": {"a": 14.62, "b": 17.574, "c": 4.154}, "sites": [["La", "4g", 0.2483, 0.0998, 0], ["La", "4g", 0.3191, 0.8488, 0], ["La", "4g", 0.4509, 0.2814, 0], ["Lu", "2a", 0, 0, 0], ["Lu", "2c", 0, 0.5, 0], ["Se", "4g", 0.105, 0.2457, 0], ["Se", "4g", 0.1255, 0.8902, 0], ["Se", "4g", 0.1866, 0.7102, 0], ["Se", "4g", 0.1875, 0.4764, 0], ["Se", "4g", 0.4091, 0.5785, 0], ["Se", "4g", 0.4767, 0.1051, 0]]}}, "values": {"volume_Å3_per_atom": 26.78, "density_g_per_cm3": 6.61, "formation_energy_eV_per_atom": -2.036, "band_gap_eV": 0.33, "least_direct_gap_eV": 0.33, "magnetic_order": "none"}, "measured": ["Measured at 193 K: a = 14.620 Å, b = 17.574 Å and c = 4.154 Å (Jin et al., Inorganic Chemistry, 2007; COD 4338937). The relaxed volume is 0.4% larger. In the measured cell, the relaxed fractional coordinates put every atom within 0.04 Å of its measured place."], "notes_on_the_results": {"notes": ["Relaxed La₃LuSe₆: space group Pnnm, 40 atoms in the primitive cell, 26.78 Å³ per atom, 6.61 g/cm³", "Neighbours: La1 has 8 Se at 3.00 to 3.33 Å [1 more Se at 4.09 Å]. La2 has 7 Se at 2.93 to 3.13 Å. La3 has 8 Se at 3.04 to 3.21 Å. Lu1 and Lu2 have 6 Se at 2.67 to 2.83 Å [LuSe₆ octahedron, angles 85 to 95°]. Se1 and Se3 have 5 La at 2.99 to 3.33 Å. Se2 has 1 Lu at 2.67 Å and 3 La (1 at 2.93 and 2 at 3.04 Å). Se4 has 1 Lu at 2.78 Å and 4 La (2 at 3.07 and 2 at 3.14 Å). Se5 and Se6 have 2 Lu at 2.81 to 2.83 Å and 3 La at 3.10 to 3.32 Å.", "Formation energy: −2.036 eV per atom, from double hcp La (space group P6_3/mmc), hcp Lu (space group P6_3/mmc) and trigonal Se (space group P3_121).", "Magnetism: no moments survive from a start with parallel spins.", "Band gap (vdW-DF3-opt2): 0.33 eV, direct, at Γ."]}, "run_times": {"this_calculation": ["The learned potential PET-MAD, first guess at the structure, which DFT may not use (40 atoms): 10 s on 4 vCPUs (AMD EPYC).", "VASP, vdW-DF3-opt2 single point, 3 runs (40 atoms): from 6.2 min (6 k-points, spin-polarised, light settings) to 21 min (32 k-points) on 32 vCPUs, summing to 42 min.", "The learned potential PET-OMat, finite-difference Hessian to precondition DFT's relaxation (40 atoms): 11 s on 4 vCPUs (AMD EPYC).", "VASP, vdW-DF3-opt2 relaxation (40 atoms, 8 k-points, 6 steps): 42 min on 32 vCPUs (Intel Xeon).", "VASP, vdW-DF3-opt2 single point with band energies (40 atoms, 24 k-points, bands at 73 k-points): 2.2 h on 32 vCPUs (AMD EPYC).", "Together these used 115 vCPU-hours."]}}